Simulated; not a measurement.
{"formula": "RbAg5S3", "space_group": "P-62c", "property": "band gap", "method": {"name": "HSE06, without phonons or spin–orbit coupling, but for the values that name the coupling", "program": "dft", "known_error": "In our tests on 80 compounds of Cu or Ag, HSE06 missed the measured gap by 0.35 eV on average, and was usually too narrow."}, "caution": "The crystal's structure or ground state is in some doubt; see the notes after the results.", "values": {"band_gap_eV": 1.29, "gap_type": "direct", "valence_top_at": "Γ", "conduction_bottom_at": "Γ", "least_direct_gap_eV": 1.29, "band_gap_with_spin_orbit_eV": 1.24}, "structure": {"cell": {"a": 13.515, "c": 8.055}, "sites": [["Rb", "2a", 0, 0, 0], ["Rb", "4f", "1/3", "2/3", 0.0008], ["Ag", "6g", 0.4695, 0, 0], ["Ag", "6h", 0.3033, 0.0049, 0.25], ["Ag", "6h", 0.3616, 0.3623, 0.25], ["Ag", "12i", 0.1512, 0.8181, 0.0003], ["S", "6h", 0.0898, 0.8665, 0.25], ["S", "6h", 0.11, 0.5322, 0.25], ["S", "6h", 0.442, 0.2211, 0.25]], "relaxed_in": "r²SCAN", "starting_structure": "a measured one from the Crystallography Open Database"}, "ground_state": {"method": "r²SCAN", "program": "dft", "energy_above_hull_meV_per_atom": 0, "band_gap_eV": 0.88, "magnetic_order": "none"}, "notes_on_the_results": {"notes": ["The gap with spin–orbit coupling is HSE06's, less the 0.05 eV that the coupling takes from the gap in r²SCAN on this structure.", "The remaining notes are on the crystal's structure and ground state.", "Learned potentials relaxed some other structures of this formula and put them higher, and DFT didn't calculate them, so one may still be lower."]}, "run_times": {"this_property": ["HSE06 single point, 2 runs (54 atoms, 2×2×2 k-mesh): 49 to 54 s each on 32 vCPUs (Intel Xeon).", "r²SCAN+SOC single point with band energies (54 atoms, 16 k-points, with a search for the band edges over many further k-points): 17 min on 16 vCPUs (Intel Xeon).", "Together these used 5.4 vCPU-hours.", "Of these, the runs added for a study of the band edges with spin–orbit coupling (methods run: r²SCAN+SOC) used 4.5 vCPU-hours.", "A calculation may also rest on runs that weren't added for it."]}}